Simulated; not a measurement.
{"subject": "A step of wet etching: the Si–Si bond of SiH(OSiH₃)(SiH₃)–SiH₃, attacked in water by H₂O₂ with NH₃, as an oxidant, with 3 further water molecules", "context": "The cluster is a free molecule that stands for one site of silicon's native oxide, with no lattice to hold it. The etchant is met in the SC-1 clean. Clusters and etchants are crossed systematically, so this needn't be a workable etch, and one step's rate isn't a film's etch rate.", "cluster_smiles": "[SiH3]O[SiH:1]([SiH3])[SiH3:2]", "etchant_smiles": "[OH:3][OH:4].N", "numbered_atoms": "1 is the centre, 2 leaves it, and 3 or an atom like it attacks, and parts from 4. Protons on N, O, S and halogens are free to move, so the names are of the starting forms.", "total_charge": 0, "method": {"search": "A learned potential (OrbMol-v2), with a correction for the solvent that we fitted to DFT, searched at random for the complexes, intermediates and saddles, with protons passing directly or by way of the other molecules. It kept only paths on which the named etchant breaks the named bond, though a water may bind the centre too, and which leave the cluster's other bonds whole. So an attack by another of the molecules, on another bond or on a capping group may be faster. Most of that search ran on a quicker network that we taught to copy the potential, which then refined the lowest. All structures are closed shells, so no path by way of radicals, or of the solid's own electrons and holes, was searched.", "structures_and_vibrations": "B3LYP-D4 in PySCF, in a C-PCM continuum of water with SMD's radii (but at least 2 Å for metals), then converged the lowest candidates, followed each saddle downhill to both its ends by relaxations in short steps, and gave the vibrations, by differences of its forces. Its basis is def2-SVP on H to F, and def2-TZVP on heavier atoms without the main groups' f functions, with diffuse functions on N, chalcogens and halogens. Every structure, vibration and energy here is from DFT or beyond. ", "energies": "Final energies are single points by PySCF, in the def2-TZVPD basis with density fitting, in SMD's continuum of water at 25 °C, with SMD18's radii for Br and I and at least 2 Å for each metal. Elements past Kr have def2's scalar-relativistic core potentials, and there is no other relativity, no spin–orbit coupling and no counterpoise correction. The second continuum is C-PCM, with 1.2 times the van der Waals radii (1.32 Å for H, and at least 2.4 Å for metals) and no surface tensions. The values in a vacuum are on the same structures. There most ions with two or more negative charges don't bind their last electrons, which only the basis holds in. CCSD(T) is a composite estimate of its basis limit in a vacuum, with ωB97M-V's solvation energy added: Hartree–Fock in quadruple zeta, MP2's correlation extrapolated from triple and quadruple zeta (both by PySCF), and Psi4's DLPNO-CCSD(T) less its local MP2 in triple zeta, with its normal cut-offs, but for a tight one on pairs and looser ones on triples. The bases are jun-cc-pV(n+d)Z for H, B to F and Al to Cl, cc-pwCVnZ for the d block, and aug-cc-pwCVnZ less its highest diffuse shell for the heavier p block, with core potentials from Cu on. The d block's outer cores and the heavier p block's d shells are correlated, and other cores are frozen. On 14 small reactions of ours, the local approximation was 0.014 eV (0.6% of their mean size) from canonical CCSD(T) on average, and at most 0.04 eV (3%), and bound every complex a little too weakly.", "charges_and_bond_orders": "Charges, Wiberg's bond orders (both in intrinsic atomic orbitals) and frontier levels are ωB97M-V's in SMD. Atoms are numbered by their lines in that point's own structure, and angles are in degrees.", "free_energies": "A free energy adds to each method's energy the zero-point and thermal terms of a rigid rotor and harmonic oscillator, with Grimme's free-rotor entropy for soft modes, at 1 mol/L. Each state is the lowest arrangement that was found for it, with no symmetry number or entropy of conformers, so values are for one bond. Changes of conformer and of hydrogen bonds, the moves of protons away from an intermediate's centre or within the reactants' and products' complexes, and a metal's uptake of water are all taken to be fast.", "barriers_and_rates": "The barrier is the largest rise in free energy along the path, from the separate reactants, their complex, or any intermediate that is reached before that rise's top. B3LYP-D4, with estimated thermal terms, judges which minima off the path are so reached. But where such a minimum seemed deep enough to raise the barrier, and its way in lay within about 30 kJ/mol of that top, ωB97M-V at 25 °C settles it for all methods. Every method's barrier is along the path that is lowest by ωB97M-V, which needn't be its own lowest. Rates are Eyring's, with no tunnelling or recrossing. The continuum is that of pure water at 25 °C at every temperature, which is a rough stand-in for a hot or concentrated bath, and its own entropy is counted in the energy. Bringing molecules together costs a gas's entropy here, so a barrier from the separate reactants probably grows too fast with temperature, by roughly 15 kJ/mol in 100 K, and these rates give no reliable activation energy."}, "known_errors": "These calculations missed their check against measurements, in every method. On 31 measured rates of molecules in water, ωB97M-V's barriers are 13 kJ/mol (17%) off on average, which is over a hundredfold in rate. It orders 49 of 53 clearly different pairs of molecules' rates rightly, but its differences are about as far off as the measured ones are large. Against 19 etch rates of Si, Ge and their compounds, each taken as one site's barrier, it's 27 kJ/mol (30%) off, and orders only 16 of 21 clear pairs rightly, so it doesn't predict selectivities. Its 22 activation energies are 30 kJ/mol (51%) too low on average. No molecule tested an oxidation, fluoride's attack on Si, or any bond of Si or Ge but Si–O, and nothing tested HfO₂, ZrO₂, a low-k film or any III–V compound but AlN. For Si–Si and Si–H bonds, ωB97M-V's barriers are 4 kJ/mol (5%) off on average against five etch rates of silicon, in baths with no oxidant. In our oxidations by peroxides, ωB97M-V is on average 14 kJ/mol (about 12% of the barrier) above CCSD(T) at 100 highest saddles whose O–O is over 1.7 Å, by up to 49, but on average level with it at 292 shorter ones. So a barrier with a long O–O is probably too high, and its choice between two mechanisms with unlike O–O lengths is unreliable. The products' complex is the lowest oxidised form that was found, which may lie further steps beyond the last saddle. In our own tests, three new searches in place of the one, with an earlier and less thorough way of following them up, moved 102 barriers by 4 kJ/mol (6%) on average, 13 of them by over 10, and by at most 26. Converging and vibrating the structures again in a triple-zeta basis on every atom moved 21 smaller cases' barriers by 1.2 kJ/mol (1.4%) on average, and by at most 4. The forces leave out the grid's response. Adding it, on a finer grid, moved 34 structures' free energies by 0.3 kJ/mol on average (0.4% of a typical barrier), and by at most 3.", "separate_reactants": {"about": "The zero of every level is the cluster alone at 1 mol/L, and the etchant together with its waters at 1 mol/L, each in the continuum. That leaves out the coming together of NH₃ and H₂O₂ from a dilute bath, whose free energy is +3 kJ/mol by ωB97M-V at 1 mol/L, from three waters round each.", "cluster": {"centre": "Si3", "centre's_charge": 0.69, "centre's_neighbours": [{"atoms": "Si3–Si5", "group": "SiH₃, which leaves", "length_ang": 2.353, "bond_order": 0.96, "charge": 0.36}, {"atoms": "Si3–O2", "group": "O(Si)", "length_ang": 1.66, "bond_order": 0.72, "charge": -1.01, "hydrogen_bonds_accepted": 0, "angle_from_the_leaving_atom": 110}, {"atoms": "Si3–Si4", "group": "SiH₃", "length_ang": 2.354, "bond_order": 0.96, "charge": 0.35, "angle_from_the_leaving_atom": 111}, {"atoms": "Si3–H9", "group": "H", "length_ang": 1.487, "bond_order": 0.92, "charge": -0.14, "angle_from_the_leaving_atom": 110}], "highest_filled_eV": -9.36, "lowest_empty_eV": 0.817}, "etchant_with_its_waters": {"molecules": "H₂O₂ + NH₃ + 3 H₂O", "highest_filled_eV": -10.094}}, "mechanism": "oxidation in several steps", "lowest_path_found": [{"point": "the reactants' complex", "molecules": "Si₄H₁₀O + H₂O₂ + NH₃ + 3 H₂O", "free_energy_at_25_C_kJ_per_mol": {"ωB97M-V": 32.4, "PBE0-D3(BJ)": 29.4, "r²SCAN-D4": 31.8, "LC-ωPBE-D3(BJ)": 30.6, "ωB97M-V in C-PCM": 42.7}, "energy_without_thermal_terms_by_ωB97M-V_kJ_per_mol": -29.2, "centre": "Si3", "centre's_charge": 0.66, "centre's_neighbours": [{"atoms": "Si3–Si5", "group": "SiH₃, which leaves", "length_ang": 2.352, "bond_order": 0.97, "charge": 0.37}, {"atoms": "Si3–O2", "group": "O(Si)", "length_ang": 1.672, "bond_order": 0.7, "charge": -0.99, "hydrogen_bonds_accepted": 1, "angle_from_the_leaving_atom": 109}, {"atoms": "Si3–Si4", "group": "SiH₃", "length_ang": 2.355, "bond_order": 0.97, "charge": 0.36, "angle_from_the_leaving_atom": 110}, {"atoms": "Si3–H15", "group": "H", "length_ang": 1.489, "bond_order": 0.91, "charge": -0.14, "angle_from_the_leaving_atom": 109}]}, {"point": "saddle 1", "what": "Between the two ends of its descents, Si3–O7 forms and H23 moves from O7 to N8.", "unstable_mode_per_cm": "764i", "that_mode_mostly_changes": ["N8–H23", "O7–H23"], "free_energy_at_25_C_kJ_per_mol": {"ωB97M-V": 31.5, "PBE0-D3(BJ)": 34.7, "r²SCAN-D4": 25.9, "LC-ωPBE-D3(BJ)": 34.2, "ωB97M-V in C-PCM": 34.5}, "energy_without_thermal_terms_by_ωB97M-V_kJ_per_mol": -18.9, "note": "By ωB97M-V, with the thermal terms, it lies under a neighbouring minimum, and so is no barrier from that side.", "centre": "Si3", "centre's_charge": 0.68, "centre's_neighbours": [{"atoms": "Si3–Si5", "group": "SiH₃, which leaves", "length_ang": 2.349, "bond_order": 0.96, "charge": 0.36}, {"atoms": "Si3–O2", "group": "O(Si)", "length_ang": 1.704, "bond_order": 0.63, "charge": -1.03, "hydrogen_bonds_accepted": 0, "angle_from_the_leaving_atom": 103}, {"atoms": "Si3–Si4", "group": "SiH₃", "length_ang": 2.356, "bond_order": 0.96, "charge": 0.34, "angle_from_the_leaving_atom": 113}, {"atoms": "Si3–O7", "group": "OH(O)", "length_ang": 2.482, "bond_order": 0.14, "charge": -0.46, "hydrogen_bonds_accepted": 1, "angle_from_the_leaving_atom": 80}, {"atoms": "Si3–H15", "group": "H", "length_ang": 1.479, "bond_order": 0.92, "charge": -0.14, "angle_from_the_leaving_atom": 117}], "other_changing_bonds": [{"atoms": "O7–H23", "length_ang": 1.213, "bond_order": 0.43}, {"atoms": "N8–H23", "length_ang": 1.29, "bond_order": 0.44}], "other_imaginary_modes_counted_as_real_per_cm": ["8i"]}, {"point": "intermediate 1", "what": "an adduct", "molecules": "Si₄H₁₁O₃⁻ + NH₄⁺ + 3 H₂O", "free_energy_at_25_C_kJ_per_mol": {"ωB97M-V": 24.6, "PBE0-D3(BJ)": 30.3, "r²SCAN-D4": 25.2, "LC-ωPBE-D3(BJ)": 25.0, "ωB97M-V in C-PCM": 32.1}, "energy_without_thermal_terms_by_ωB97M-V_kJ_per_mol": -42.8, "centre": "Si3", "centre's_charge": 0.68, "centre's_neighbours": [{"atoms": "Si3–Si5", "group": "SiH₃, which leaves", "length_ang": 2.356, "bond_order": 0.95, "charge": 0.33}, {"atoms": "Si3–O2", "group": "O(Si)", "length_ang": 1.815, "bond_order": 0.48, "charge": -1.02, "hydrogen_bonds_accepted": 1, "angle_from_the_leaving_atom": 95}, {"atoms": "Si3–Si4", "group": "SiH₃", "length_ang": 2.363, "bond_order": 0.94, "charge": 0.32, "angle_from_the_leaving_atom": 118}, {"atoms": "Si3–O7", "group": "O(O)", "length_ang": 1.948, "bond_order": 0.39, "charge": -0.51, "hydrogen_bonds_accepted": 2, "angle_from_the_leaving_atom": 91}, {"atoms": "Si3–H15", "group": "H", "length_ang": 1.489, "bond_order": 0.88, "charge": -0.17, "angle_from_the_leaving_atom": 118}], "imaginary_modes_counted_as_real_per_cm": ["58i"]}, {"point": "saddle 2", "what": "Between the two ends of its descents, Si5–O6 forms, Si3–Si5 breaks, O6–O7 breaks and H24 moves from N8 to O7.", "unstable_mode_per_cm": "400i", "that_mode_mostly_changes": ["O6–O7", "Si5–O6"], "free_energy_at_25_C_kJ_per_mol": {"ωB97M-V": 48.5, "PBE0-D3(BJ)": 40.1, "r²SCAN-D4": 11.0, "LC-ωPBE-D3(BJ)": 68.9, "ωB97M-V in C-PCM": 55.9}, "energy_without_thermal_terms_by_ωB97M-V_kJ_per_mol": -20.3, "centre": "Si3", "centre's_charge": 0.88, "centre's_neighbours": [{"atoms": "Si3–Si5", "group": "SiH₃, which leaves", "length_ang": 2.488, "bond_order": 0.68, "charge": 0.26}, {"atoms": "Si3–O2", "group": "O(Si)", "length_ang": 1.777, "bond_order": 0.49, "charge": -1.01, "hydrogen_bonds_accepted": 2, "angle_from_the_leaving_atom": 167}, {"atoms": "Si3–Si4", "group": "SiH₃", "length_ang": 2.358, "bond_order": 0.91, "charge": 0.29, "angle_from_the_leaving_atom": 92}, {"atoms": "Si3–O6", "group": "O(O)", "length_ang": 1.726, "bond_order": 0.64, "charge": -0.56, "hydrogen_bonds_accepted": 1, "angle_from_the_leaving_atom": 74}, {"atoms": "Si3–H15", "group": "H", "length_ang": 1.501, "bond_order": 0.83, "charge": -0.2, "angle_from_the_leaving_atom": 90}], "other_changing_bonds": [{"atoms": "Si5–O6", "length_ang": 2.611, "bond_order": 0.13}, {"atoms": "O6–O7", "length_ang": 1.613, "bond_order": 0.82}]}, {"point": "the products' complex", "molecules": "Si₃H₇O₂⁻ + SiH₄O + NH₄⁺ + 3 H₂O", "free_energy_at_25_C_kJ_per_mol": {"ωB97M-V": -503.1, "PBE0-D3(BJ)": -486.0, "r²SCAN-D4": -501.1, "LC-ωPBE-D3(BJ)": -495.6, "ωB97M-V in C-PCM": -499.3}, "energy_without_thermal_terms_by_ωB97M-V_kJ_per_mol": -574.7, "centre": "Si3", "centre's_charge": 1.22, "centre's_neighbours": [{"atoms": "Si3–Si5", "group": "SiH₃(O), which leaves", "length_ang": 4.443, "bond_order": 0, "charge": 1.02}, {"atoms": "Si3–O2", "group": "O(Si)", "length_ang": 1.665, "bond_order": 0.68, "charge": -1.02, "hydrogen_bonds_accepted": 0}, {"atoms": "Si3–Si4", "group": "SiH₃", "length_ang": 2.36, "bond_order": 0.91, "charge": 0.28}, {"atoms": "Si3–O10", "group": "O", "length_ang": 1.608, "bond_order": 0.9, "charge": -1.02, "hydrogen_bonds_accepted": 3}, {"atoms": "Si3–H15", "group": "H", "length_ang": 1.491, "bond_order": 0.85, "charge": -0.21}]}], "barrier": {"at_25_C_kJ_per_mol": {"ωB97M-V": 48.5, "PBE0-D3(BJ)": 40.1, "r²SCAN-D4": 31.8, "LC-ωPBE-D3(BJ)": 68.9, "ωB97M-V in C-PCM": 55.9}, "range_over_the_methods_kJ_per_mol": 37.1, "that_range_as_percent_of_ωB97M-V's_barrier": 76, "by_ωB97M-V_it_runs": "from the separate reactants to saddle 2", "its_parts_by_ωB97M-V_kJ_per_mol": {"energy_in_a_vacuum": -5.0, "the_continuum": -15.3, "zero_point_energy": 8.8, "thermal_enthalpy": -1.4, "minus_T_times_entropy": 61.4}, "the_same_rise_by_the_structures'_B3LYP-D4_kJ_per_mol": 51.1}, "rates": [{"celsius": 25, "barrier_by_ωB97M-V_kJ_per_mol": 48.5, "log10_of_the_rate_per_second_with_1_mol_per_L_of_etchant_with_its_parts_together": {"ωB97M-V": 4.3, "PBE0-D3(BJ)": 5.8, "r²SCAN-D4": 7.2, "LC-ωPBE-D3(BJ)": 0.7, "ωB97M-V in C-PCM": 3.0}}, {"celsius": 80, "barrier_by_ωB97M-V_kJ_per_mol": 59.5, "log10_of_the_rate_per_second_with_1_mol_per_L_of_etchant_with_its_parts_together": {"ωB97M-V": 4.1, "PBE0-D3(BJ)": 5.3, "r²SCAN-D4": 6.7, "LC-ωPBE-D3(BJ)": 1.1, "ωB97M-V in C-PCM": 3.0}}], "net_reaction": {"about": "That bond's reaction with the neutral reagent, between separate molecules in the continuum with no explicit water, each at 1 mol/L but for water, which is pure. The path's own products may differ from these, as by taking up water. Against eight measured equilibria, ωB97M-V's net reactions are 28 kJ/mol (109%) too favourable for the four in which HF replaces a borate's OH, and 6 (47%) off on average for the rest.", "smiles": "OO + [SiH3]O[SiH]([SiH3])[SiH3] >> O + [SiH3]O[SiH]([SiH3])O[SiH3]", "free_energy_at_25_C_kJ_per_mol": {"ωB97M-V": -528.1, "PBE0-D3(BJ)": -501.1, "r²SCAN-D4": -515.2, "LC-ωPBE-D3(BJ)": -516.8, "CCSD(T)": -537.2, "ωB97M-V in C-PCM": -530.3}, "energy_without_thermal_terms_by_ωB97M-V_kJ_per_mol": -543.8}, "starts_in_the_search": 9193, "series": ["SiH–SiH₃, with SiH₃ or OSiH₃ on the centre, in which what changes is the number of OSiH₃ groups on the centre", "SiH(OSiH₃)(SiH₃)–SiH₃ with each etchant"], "structures_ang": {"the separate cluster": ["Si -1.988 0.115 1.607", "O -0.361 0.259 1.408", "Si 0.910 0.146 0.347", "Si 0.977 -1.999 -0.621", "Si 0.717 1.803 -1.314", "H -2.421 -1.257 1.243", "H -2.692 1.095 0.742", "H -2.300 0.384 3.029", "H 2.152 0.371 1.133", "H 2.162 -2.101 -1.514", "H 1.068 -3.056 0.421", "H -0.248 -2.240 -1.430", "H 0.690 3.165 -0.717", "H -0.537 1.604 -2.089", "H 1.871 1.711 -2.247"], "the reactants' complex": ["Si -1.050 -0.945 -1.689", "O -0.181 -1.498 -0.391", "Si -0.384 -2.386 1.011", "Si -2.655 -2.439 1.636", "Si 0.910 -1.441 2.732", "O 1.402 1.953 0.773", "O 1.558 3.249 0.157", "N -1.226 1.860 1.116", "O 0.823 2.870 -2.405", "O 2.371 -0.178 -0.655", "O 2.279 0.715 -3.221", "H -0.498 -1.543 -2.925", "H -0.938 0.529 -1.748", "H -2.470 -1.338 -1.520", "H 0.090 -3.773 0.752", "H -3.488 -3.204 0.671", "H -2.760 -3.082 2.973", "H -3.181 -1.052 1.728", "H 0.760 -2.297 3.940", "H 2.348 -1.377 2.367", "H 0.434 -0.073 3.057", "H 0.380 1.890 0.926", "H 1.304 3.085 -0.796", "H -1.714 1.959 0.222", "H -1.560 0.992 1.540", "H -1.554 2.622 1.715", "H -0.107 2.597 -2.402", "H 1.313 2.088 -2.770", "H 2.061 0.621 -0.160", "H 1.621 -0.795 -0.573", "H 1.775 0.077 -3.749", "H 2.339 0.312 -2.315"], "saddle 1": ["Si -1.894 -1.673 4.330", "O -1.133 -1.970 2.911", "Si -0.462 -1.172 1.564", "Si -2.263 0.094 0.725", "Si 1.230 0.140 2.531", "O 1.927 -0.536 -0.484", "O 0.528 -0.158 -0.474", "N -0.316 -1.151 -2.608", "O 2.769 0.452 -2.877", "O 0.209 2.441 -1.027", "O 0.444 1.692 -3.643", "H -2.502 -0.316 4.326", "H -0.937 -1.761 5.462", "H -2.965 -2.682 4.529", "H -0.036 -2.328 0.747", "H -3.553 -0.469 1.218", "H -2.329 0.143 -0.759", "H -2.182 1.496 1.217", "H 1.452 1.437 1.844", "H 0.803 0.449 3.929", "H 2.534 -0.570 2.638", "H 2.266 -0.125 -1.325", "H 0.096 -0.676 -1.482", "H 0.270 -1.918 -2.945", "H -1.280 -1.490 -2.552", "H -0.279 -0.394 -3.298", "H 3.463 1.124 -2.804", "H 1.984 0.931 -3.242", "H 0.386 1.503 -0.736", "H 0.967 2.954 -0.711", "H 0.496 2.439 -4.258", "H 0.308 2.093 -2.746"], "intermediate 1": ["Si 2.159 2.286 1.630", "O 1.081 1.680 0.558", "Si -0.163 0.359 0.528", "Si 1.417 -1.380 0.778", "Si -1.304 1.122 2.443", "O -1.577 -2.053 1.134", "O -1.556 -0.958 0.185", "N -0.949 -2.036 -2.269", "O 2.017 1.675 -2.019", "O -4.126 -0.077 -0.095", "O 1.512 -0.860 -2.940", "H 1.586 3.434 2.382", "H 3.363 2.758 0.899", "H 2.577 1.253 2.617", "H -0.640 0.812 -0.807", "H 1.102 -2.593 -0.026", "H 1.554 -1.825 2.195", "H 2.775 -0.923 0.361", "H -2.070 2.365 2.137", "H -0.361 1.469 3.546", "H -2.279 0.137 2.993", "H -2.211 -1.747 1.807", "H -1.252 -1.670 -1.326", "H -1.658 -1.812 -2.975", "H -0.034 -1.596 -2.533", "H -0.838 -3.054 -2.224", "H 1.514 2.329 -2.528", "H 1.667 1.746 -1.096", "H -3.190 -0.384 -0.004", "H -4.062 0.889 -0.123", "H 2.257 -1.395 -2.630", "H 1.689 0.052 -2.595"], "saddle 2": ["Si -3.619 -0.112 0.789", "O -1.980 -0.048 0.578", "Si -1.119 0.443 -0.897", "Si -0.510 -1.713 -1.631", "Si 0.325 1.519 -2.613", "O -0.031 1.462 -0.028", "O -0.134 1.527 1.581", "N 1.644 -0.632 2.014", "O 3.373 -0.520 -0.267", "O 2.681 2.104 0.110", "O -0.722 -2.211 1.880", "H -3.873 -0.700 2.126", "H -4.254 -0.962 -0.249", "H -4.214 1.246 0.723", "H -2.345 0.975 -1.581", "H -0.340 -1.735 -3.112", "H -1.469 -2.800 -1.281", "H 0.810 -2.084 -1.045", "H 0.484 3.004 -2.569", "H -0.337 1.228 -3.927", "H 1.708 0.964 -2.736", "H 0.928 -1.388 2.011", "H -0.957 0.997 1.677", "H 1.120 0.269 1.944", "H 2.184 -0.662 2.883", "H 2.285 -0.722 1.196", "H 3.218 0.456 -0.267", "H 2.892 -0.849 -1.042", "H 1.713 1.957 0.029", "H 2.890 2.800 -0.531", "H -1.212 -1.452 1.492", "H -1.138 -2.364 2.742"], "the products' complex": ["Si 2.447 -1.076 -2.278", "O 1.015 -0.399 -2.716", "Si -0.171 0.660 -2.220", "Si 0.783 2.818 -2.210", "Si 1.777 0.623 1.773", "O 0.321 1.263 1.340", "O -2.091 0.730 2.644", "N -0.665 -2.230 0.243", "O -3.238 0.511 0.116", "O -0.737 0.278 -0.764", "O -1.490 -1.919 2.930", "H 3.488 -0.030 -2.123", "H 2.852 -2.026 -3.340", "H 2.300 -1.805 -0.993", "H -1.221 0.552 -3.273", "H 1.262 3.226 -3.562", "H 1.950 2.880 -1.287", "H -0.199 3.843 -1.758", "H 2.778 0.785 0.687", "H 1.662 -0.829 2.079", "H 2.239 1.341 2.984", "H -0.698 -1.259 -0.197", "H -2.618 0.662 1.813", "H 0.288 -2.602 0.178", "H -0.948 -2.170 1.250", "H -1.300 -2.861 -0.256", "H -3.677 -0.338 -0.039", "H -2.329 0.413 -0.289", "H -1.207 1.011 2.317", "H -0.104 0.892 0.481", "H -0.754 -1.994 3.557", "H -1.716 -0.952 2.912"]}, "run_times": ["search by a learned potential (OrbMol-v2) plus a model of solvation (32 atoms): 1,222 s on 32 vCPUs (AMD EPYC).", "convergence of saddles, with the descents to their ends, by B3LYP-D4 in C-PCM water, in PySCF, 2 runs (32 atoms): 1,287 to 1,455 s each on 16 vCPUs (AMD EPYC).", "relaxation of the lowest candidates by B3LYP-D4 in C-PCM water, in PySCF, 4 runs (32 atoms): 51 to 866 s each on 16 vCPUs (AMD EPYC, Intel Xeon).", "vibrations by B3LYP-D4 in C-PCM water, in PySCF, 5 runs (32 atoms): 631 to 1,272 s each on 32 vCPUs (AMD EPYC, Intel Xeon).", "search by a learned potential (OrbMol-v2) plus a model of solvation, 3 runs (15 to 17 atoms): 148 to 508 s each on 16 vCPUs (AMD EPYC).", "relaxation of the lowest candidates by B3LYP-D4 in C-PCM water, in PySCF, 5 runs (3 to 17 atoms): 17 to 212 s each on 4 vCPUs (AMD EPYC).", "vibrations by B3LYP-D4 in C-PCM water, in PySCF, 3 runs (15 to 17 atoms): 131 to 179 s each on 16 vCPUs (AMD EPYC, Intel Xeon).", "search by a learned potential (OrbMol-v2) plus a model of solvation, 2 runs (3 to 4 atoms): 10 to 60 s each on 4 vCPUs (AMD EPYC).", "vibrations by B3LYP-D4 in C-PCM water, in PySCF, 2 runs (3 to 4 atoms): 7 to 13 s each on 4 vCPUs (AMD EPYC).", "def2-TZVPD single points in PySCF, in four functionals in SMD water, and in ωB97M-V also in C-PCM and a vacuum, 5 runs (32 atoms): 729 to 947 s each on 8 vCPUs (AMD EPYC, Intel Xeon).", "def2-TZVPD single points in PySCF, in four functionals in SMD water, and in ωB97M-V also in C-PCM and a vacuum, 5 runs (3 to 17 atoms): 18 to 184 s each on 4 vCPUs (AMD EPYC)."]}